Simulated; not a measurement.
{"formula": "TiPd2Ag", "space_group": "P4/mmm", "property": "orbital make-up of the electronic states", "method": {"name": "r²SCAN, with Löwdin's projections of the states", "program": "our DFT code", "known_error": "In our tests on 61 crystals, our DFT code and VASP agreed within 0.05 eV on a centre and 1 point on a share nine times in ten, but another choice of orbitals often changes a share by 10 to 60% of itself, and typically moves a centre by 0.1 eV, or by 0.3 for an early metal's d and 0.7 for a metal's p."}, "notes": ["Our DFT code projects the states on free atoms' orbitals, made orthogonal by Löwdin's method, and our own script averages over energy, so counts and shares are approximate.", "A shell's centre is the mean energy of the middle 80% of its filled states, over all its element's atoms, and its marks are the means around their 10% and 90% points. Its count includes its share of the bonds, so a formally empty shell has one too.", "Energies are from the Fermi level, and states are counted down to −12 eV, or −17 for Ti 3d. A shell may have gaps between its marks, so its centre is a mean and needn't be a level. Weight in a distant band can pull a mark far out, and the centre too.", "Densities of states are of both spins, and are converged to about 5%, except beside narrow peaks and in dips. Those at the Fermi level are averaged over about 0.1 eV, so beside a steep edge they take in its tail.", "The rest of the states lies in shells that aren't named, such as most elements' outer s, or in no orbital, as between the atoms. Most metals' empty p shells aren't projected on, so their neighbours' counts and shares take in part of that weight."], "structure": {"cell": {"a": 3.291, "c": 5.793}, "sites": [["Ti", "1a", 0, 0, 0], ["Pd", "2h", 0.5, 0.5, 0.2373], ["Ag", "1b", 0, 0, 0.5]], "relaxed_in": "r²SCAN", "starting_structure": "a calculated one from the Alexandria database"}, "values": {"filled_shells": {"Ti 3d": {"electrons_per_atom": 2.7, "centre_eV": -2.64, "lower_mark_eV": -5.2, "upper_mark_eV": -0.4}, "Pd 4d": {"electrons_per_atom": 9.3, "centre_eV": -3.58, "lower_mark_eV": -5.5, "upper_mark_eV": -2.1}, "Ag 4d": {"electrons_per_atom": 9.8, "centre_eV": -5.03, "lower_mark_eV": -6.0, "upper_mark_eV": -2.9}}, "states_at_the_fermi_level_per_eV_per_atom": 0.57, "mean_states_per_eV_per_atom_in_ranges_from_the_fermi_level": {"−1.5 to 0 eV": 0.4, "−0.3 to 0 eV": 0.41, "0 to 0.3 eV": 1.02, "0 to 1.5 eV": 1.17}, "shares_at_the_fermi_level_percent": {"Ti 3d": 57, "Pd 4d": 16, "Ag 4d": 2, "the rest": 26}, "states_at_the_fermi_level_per_eV_per_atom_of_its_element": {"Ti 3d": 1.29, "Pd 4d": 0.18, "Ag 4d": 0.035}}, "ground_state": {"method": "r²SCAN", "program": "our DFT code", "energy_above_hull_meV_per_atom": 61, "magnetic_order": "none"}, "notes_on_the_results": {"notes": ["Within 1.5 eV of the Fermi level the density of states, per eV and atom and averaged over about 0.1 eV, is highest (1.72) at +0.60 eV. It stays above half of that from +0.12 to +0.97 eV. Within 1.5 eV of the Fermi level it is lowest (0.24) at −0.70 eV."]}, "run_times": {"this_property": ["Our DFT code, r²SCAN single point with density of states (4 atoms, 726 k-points, 4,800-point k-mesh for the density of states): 23 s on 4 vCPUs (AMD EPYC)."]}}